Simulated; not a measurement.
{"formula": "SrCdSbH", "space_group": "P3m1", "property": "band gap", "method": {"name": "HSE06, without phonons or spin–orbit coupling, but for the values that name the coupling", "program": "dft", "known_error": "In our tests on 150 semiconductors to which it gave 1 to 4 eV, HSE06 missed the measured gap by 0.3 eV on average, and was up to about 1 eV too narrow in ionic ones."}, "notes": ["HSE06's band edges were sought on its k-mesh, at points where the ground state's bands lie at or near their edges, and where its own levels pointed to a narrower gap. So a place that symmetry doesn't fix is usually taken from those bands, and is only rough.", "The change that spin–orbit coupling makes to the gap is from HSE06 made self-consistent with it.", "In our tests on 16 gaps under 4 eV, HSE06 with the coupling was 0.2 eV narrower than measured on average, and it can be 1 eV narrower in an ionic crystal.", "Coordinates of k are in the reciprocal axes of the conventional cell."], "structure": {"cell": {"a": 4.659, "c": 5.134}, "sites": [["Sr", "1a", 0, 0, 0], ["Cd", "1b", "1/3", "2/3", 0.429], ["Sb", "1c", "2/3", "1/3", 0.5834], ["H", "1b", "1/3", "2/3", 0.0621]], "relaxed_in": "r²SCAN", "starting_structure": "a calculated one, made by putting other elements into a structure from the Materials Project or the Crystallography Open Database and relaxing it with the learned potential PET-OMat"}, "values": {"band_gap_eV": 1.73, "gap_type": "indirect", "valence_top_at": "A", "conduction_bottom_at": "near k = (0.44, 0, 0.18)", "least_direct_gap_eV": 1.92, "least_direct_gap_at": "A", "band_gap_with_spin_orbit_eV": 1.5, "least_direct_gap_with_spin_orbit_eV": 1.71}, "ground_state": {"method": "r²SCAN", "program": "dft", "energy_above_hull_meV_per_atom": 13, "band_gap_eV": 1.55, "band_gap_with_spin_orbit_eV": 1.35, "magnetic_order": "none"}, "notes_on_the_results": {"notes": ["The remaining notes are on the crystal's structure and ground state.", "The crystal lies 13 meV per atom above another structure of this formula, one from Alexandria in space group R-3m."]}, "run_times": {"this_property": ["HSE06 single point with band energies, 2 runs (4 atoms): 8 s (48 k-points, bands at 2 k-points) and 16 s (5×5×5 k-mesh, bands at 4 k-points) on 16 vCPUs.", "HSE06+SOC single point with band energies (4 atoms, 48 k-points, bands at 2 k-points): 54 s on 16 vCPUs (Intel Xeon).", "Together these used 21 vCPU-minutes."]}}